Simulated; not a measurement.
{"formula": "ThSb2", "space_group": "P4/nmm", "property": "Bader charges", "method": {"name": "r²SCAN+rVV10, with Bader's analysis of the density", "program": "our DFT code", "known_error": "In our tests on over 100 crystals, our DFT code's and VASP's mean charges of an element differed by 0.01 e in the median, and by about 0.3 e at most, in perchlorates, where our DFT code's match a calculation with all the electrons."}, "notes": ["Sites are numbered by element in the order of the structure's list, and are given only where an element's atoms differ by 0.05 e or more.", "A Bader charge is not an oxidation state: in a salt it's usually smaller, and in an alloy it also counts how the atoms share the space.", "Our own script averages the atoms' charges, and gives any maximum of the density on a bond between two like atoms of a non-metal or metalloid to those atoms.", "Electrons between the atoms, as in an electride, count as an atom's unless the density has a maximum there.", "The values leave out spin–orbit coupling."], "values": {"mean_charges_e": {"Th": 1.75, "Sb": -0.88}, "charges_of_unlike_sites_e": {"Sb1": -0.55, "Sb2": -1.2}, "mean_basin_volumes_Å3": {"Th": 23.7, "Sb": 32.3}}, "structure": {"origin_choice": 2, "cell": {"a": 4.388, "c": 9.179}, "sites": [["Th", "2c", 0.25, 0.25, 0.2773], ["Sb", "2a", 0.75, 0.25, 0], ["Sb", "2c", 0.25, 0.25, 0.6331]], "relaxed_in": "r²SCAN+rVV10", "starting_structure": "a measured one from the Crystallography Open Database"}, "ground_state": {"method": "r²SCAN+rVV10", "program": "our DFT code", "energy_above_hull_meV_per_atom": 0, "magnetic_order": "none"}, "run_times": {"this_property": ["Our DFT code, r²SCAN+rVV10 single point with Bader charges (6 atoms, 486 k-points): 14 s on 4 vCPUs (AMD EPYC)."]}}